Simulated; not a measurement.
{"formula": "AgBiGe2S6", "space_group": "C2/c", "property": "elastic stiffness", "method": {"name": "r²SCAN, from the stresses under strains of about 1% with the atoms relaxed, at 0 K", "program": "dft", "known_error": "In our tests of r²SCAN on semiconductors and insulators without moments, the bulk modulus was typically 6% from the measured one (167 crystals), and the shear modulus 4%, mostly too high (57)."}, "notes": ["The constants are the independent ones, in Voigt's notation, with x along a and y in the plane of a and b.", "The first three moduli are a polycrystal's, as Hill's means of Reuss's and Voigt's bounds, and they give the sound speeds and the Debye temperature. The hydrostatic bulk modulus is a single crystal's, in the limit of zero pressure. The minimum conductivity is Cahill's estimate of what vibrations alone would carry in the same solid fully disordered, at high temperature, and isn't the crystal's.", "An elastically stable crystal can still have unstable vibrations.", "The values leave out spin–orbit coupling.", "The remaining notes are on the crystal's structure and ground state.", "r²SCAN puts Cu's and Ag's filled d levels too high, so such a compound's gap is typically 0.6 to 1.1 eV too narrow, and can close.", "With spin–orbit coupling a gap in r²SCAN is usually too narrow, so it needn't be nearer the real one than the gap without."], "structure": {"cell": {"a": 12.737, "b": 11.858, "c": 6.529, "beta": 106.1}, "sites": [["Ag", "4e", 0, 0.1981, 0.25], ["Bi", "4e", 0, 0.6232, 0.25], ["Ge", "8f", 0.2024, 0.0771, 0.7621], ["S", "8f", 0.1178, 0.4195, 0.1737], ["S", "8f", 0.135, 0.0698, 0.046], ["S", "8f", 0.1361, 0.2366, 0.6006]], "relaxed_in": "r²SCAN", "starting_structure": "a calculated one from the Alexandria database"}, "values": {"bulk_modulus_GPa": 45.5, "shear_modulus_GPa": 15.6, "young_modulus_GPa": 41.9, "poisson_ratio": 0.35, "elastically_stable": true, "elastic_constants_GPa": {"C11": 78.3, "C12": 35.0, "C13": 29.7, "C22": 55.1, "C23": 37.7, "C33": 81.8, "C44": 15.2, "C55": 10.9, "C66": 19.0, "C15": 6.3, "C25": 1.7, "C35": 5.1, "C46": -2.1}, "density_g_per_cm3": 4.59, "hydrostatic_bulk_modulus_GPa": 44.4, "bulk_modulus_bounds_GPa": [44.4, 46.7], "shear_modulus_bounds_GPa": [14.6, 16.5], "universal_anisotropy_index": 0.72, "bulk_over_shear_modulus": 2.92, "young_moduli_along_x_y_z_GPa": [53.3, 30.6, 54.3], "linear_compressibilities_along_x_y_z_per_TPa": [6.69, 10.4, 5.52], "longitudinal_sound_speed_km_per_s": 3.8, "transverse_sound_speed_km_per_s": 1.84, "mean_sound_speed_km_per_s": 2.07, "debye_temperature_K": 215, "minimum_lattice_thermal_conductivity_W_per_m_K": 0.5}, "ground_state": {"method": "r²SCAN", "program": "dft", "energy_above_hull_meV_per_atom": 53, "magnetic_order": "none"}, "run_times": {"this_property": ["r²SCAN relaxation in a fixed cell for the elastic constants, 9 runs (20 atoms, 45 k-points): from 17 s (3 steps) to 72 s (7 steps) on 16 vCPUs, summing to 6.0 min."]}}